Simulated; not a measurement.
{"formula": "Ni2AuAl", "space_group": "P4/mmm", "property": "relaxed structure and formation energy", "method": {"name": "r²SCAN", "program": "our DFT code", "known_error": "On alloys and other crystals with few anions or none in our tests, it missed measured formation enthalpies by 0.05 eV per atom and volumes by 1.5% on average. Its competing phases and elements may have used any of our builds. Put on one zero, their energies agreed within 0.13 meV per atom in nine of ten, but about one magnetic run in fifty ended in another state."}, "notes": ["A learned potential took the relaxation's first steps, and DFT finished it. No distortion of lower symmetry was looked for, except any that an order of spins or orbitals brings, so the crystal may be unstable against one.", "The values with spin–orbit coupling rest on a further run, with no atom moved. All the others leave it out. In our tests on six compounds, our DFT code and VASP differed by 0.01 eV per atom on average in the coupling's effect on the formation energy.", "The hull is built from a list of measured and predicted phases of these elements, in the same method. Most of those were relaxed by a learned potential and then loosely by DFT, which in a few left the potential's cell as it was.", "In our tests the cohesive energies of 22 transition metals missed by 0.4 eV per atom on average, and a compound carries its elements' errors in proportion.", "The states at the Fermi level are averaged over about 0.1 eV.", "The formation energy is relative to ferromagnetic fcc Ni, fcc Au and fcc Al.", "Our list of phases has no other structure of this formula, so none was compared."], "structure": {"cell": {"a": 3.761, "c": 3.602}, "sites": [["Ni", "2e", 0, 0.5, 0.5], ["Au", "1a", 0, 0, 0], ["Al", "1c", 0.5, 0.5, 0]], "relaxed_in": "r²SCAN", "before_relaxation": {"source": "a calculated one, made by putting other elements into a structure from the Materials Project or the Crystallography Open Database and relaxing it with the learned potential PET-OMat", "space_group": "P4/mmm", "cell": {"a": 3.794, "c": 3.63}, "sites": [["Ni", "2e", 0, 0.5, 0.5], ["Au", "1a", 0, 0, 0], ["Al", "1c", 0.5, 0.5, 0]]}}, "values": {"formation_energy_eV_per_atom": -0.356, "energy_above_hull_meV_per_atom": 30, "cohesive_energy_eV_per_atom": 4.44, "band_gap_eV": 0.0, "states_at_fermi_level_per_eV_per_atom": 0.27, "unenhanced_sommerfeld_coefficient_mJ_per_K2_per_mol_of_atoms": 0.64, "density_g_per_cm3": 11.13, "volume_Å3_per_atom": 12.73, "magnetic_order": "none", "formation_energy_with_spin_orbit_eV_per_atom": -0.379, "band_gap_with_spin_orbit_eV": 0.0, "states_at_fermi_level_with_spin_orbit_per_eV_per_atom": 0.28, "dimensions_of_bonding": 3, "is_polar": false, "nearest_neighbours_Å": {"Ni–Al": 2.6, "Ni–Au": 2.6}, "neighbours": {"Ni": "4 Au at 2.60 Å, 4 Al at 2.60 Å and 4 Ni at 2.66 Å [cuboctahedron]", "Au": "8 Ni at 2.60 Å and 4 Al at 2.66 Å [cuboctahedron]", "Al": "8 Ni at 2.60 Å and 4 Au at 2.66 Å [cuboctahedron]"}, "shortest_distances_of_other_pairs_Å": {"Au–Au": 3.6, "Al–Al": 3.6}, "lowest_mixture_of_other_formulas": [{"formula": "Ni2Al", "space_group": "Pmma", "share_of_atoms": 0.75, "formation_energy_eV_per_atom": -0.515, "structure_is_by_analogy": true}, {"formula": "Au", "share_of_atoms": 0.25}], "energy_above_that_mixture_meV_per_atom": 30}, "notes_on_the_results": {"notes": ["No lower state came from starting with parallel spins.", "Its electrons could fill whole bands, but these overlap the next by at least 0.72 eV."]}, "run_times": {"relaxation_and_ground_state": ["Our DFT code, r²SCAN single point, 4 runs (4 atoms): from 6 s (180 k-points, spin-polarised) to 7 s (588 k-points, spin-polarised, light settings) on 4 vCPUs (AMD EPYC), summing to 26 s.", "Our DFT code, r²SCAN relaxation (4 atoms, 686 k-points, 5 steps): 10 s on 4 vCPUs (AMD EPYC).", "Our DFT code, r²SCAN relaxation (4 atoms, 4,050 k-points, 6 steps): 14 s on 16 vCPUs (AMD EPYC).", "Our DFT code, r²SCAN single point with band energies (4 atoms, 864 k-points, bands at 370 k-points): 13 s on 4 vCPUs (AMD EPYC).", "Our DFT code, r²SCAN single point with density of states (4 atoms, 2,662 k-points): 12 s on 4 vCPUs (AMD EPYC).", "Our DFT code, r²SCAN+SOC single point with density of states (4 atoms, 2,662 k-points): 15 s on 16 vCPUs (AMD EPYC).", "Together these used 12 vCPU-minutes."]}}